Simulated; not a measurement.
{"formula": "Au4InBiSb2", "space_group": "I4/mmm", "property": "relaxed structure and formation energy", "method": {"name": "r²SCAN", "program": "our DFT code", "known_error": "On compounds other than oxides and halides in our tests, it missed measured formation enthalpies by 0.06 eV per atom and volumes by 1.6% on average. Its competing phases and elements may have used any of our builds. Put on one zero, their energies agreed within 0.13 meV per atom in nine of ten, but about one magnetic run in fifty ended in another state."}, "notes": ["A learned potential took the relaxation's first steps, and DFT finished it. No distortion of lower symmetry was looked for, except any that an order of spins or orbitals brings, so the crystal may be unstable against one.", "The hull is built from a list of measured and predicted phases of these elements, in the same method. Most of those were relaxed by a learned potential and then loosely by DFT, which in a few left the potential's cell as it was.", "In our tests the cohesive energies of 22 transition metals missed by 0.4 eV per atom on average, and a compound carries its elements' errors in proportion.", "Without spin–orbit coupling, which lowers free atoms of Tl, Pb, Bi and Po, the cohesive energy is too high.", "The states at the Fermi level are averaged over about 0.1 eV.", "A label such as Au1 counts that element's sites, in the structure's order.", "Our list of phases has no other structure of this formula, so none was compared."], "values": {"formation_energy_eV_per_atom": -0.061, "energy_above_hull_meV_per_atom": 39, "cohesive_energy_eV_per_atom": 2.99, "band_gap_eV": 0.0, "states_at_fermi_level_per_eV_per_atom": 0.45, "unenhanced_sommerfeld_coefficient_mJ_per_K2_per_mol_of_atoms": 1.05, "density_g_per_cm3": 11.9, "volume_Å3_per_atom": 23.65, "magnetic_order": "none", "formation_energy_with_spin_orbit_eV_per_atom": -0.042, "band_gap_with_spin_orbit_eV": 0.0, "states_at_fermi_level_with_spin_orbit_per_eV_per_atom": 0.51, "dimensions_of_bonding": 3, "is_polar": false, "nearest_neighbours_Å": {"Au–In": 2.78, "Au–Bi": 2.87, "Au–Sb": 2.87}, "neighbours": {"Au1": "2 Sb at 2.87 Å, 2 In at 2.87 Å and 2 Bi at 2.87 Å", "Au2": "1 In at 2.78 Å, 4 Sb at 2.87 Å and 1 Bi at 2.95 Å", "In": "6 Au (2 at 2.78 and 4 at 2.87 Å) [octahedron]", "Bi": "6 Au (4 at 2.87 and 2 at 2.95 Å) [octahedron]", "Sb": "6 Au at 2.87 Å [octahedron]"}, "shortest_distances_of_other_pairs_Å": {"Au–Au": 4.0}, "lowest_mixture_of_other_formulas": [{"formula": "Au2InBi", "space_group": "Pmmn", "share_of_atoms": 0.5, "formation_energy_eV_per_atom": -0.155, "structure_is_by_analogy": true}, {"formula": "AuSb2", "space_group": "Pa-3", "share_of_atoms": 0.375, "formation_energy_eV_per_atom": -0.059, "structure_is_from": "the Materials Project"}, {"formula": "Au", "share_of_atoms": 0.125}], "energy_above_that_mixture_meV_per_atom": 39}, "structure": {"cell": {"a": 5.745, "c": 11.462}, "sites": [["Au", "4c", 0, 0.5, 0], ["Au", "4e", 0, 0, 0.2424], ["In", "2a", 0, 0, 0], ["Bi", "2b", 0, 0, 0.5], ["Sb", "4d", 0, 0.5, 0.25]], "relaxed_in": "r²SCAN", "before_relaxation": {"source": "a calculated one from the Alexandria database", "space_group": "I4/mmm", "cell": {"a": 5.836, "c": 11.443}, "sites": [["Au", "4c", 0, 0.5, 0], ["Au", "4e", 0, 0, 0.2425], ["In", "2a", 0, 0, 0], ["Bi", "2b", 0, 0, 0.5], ["Sb", "4d", 0, 0.5, 0.25]]}}, "notes_on_the_results": {"notes": ["The values with spin–orbit coupling rest on a further run, with no atom moved. All the others leave it out. In our tests on six compounds, our DFT code and VASP differed by 0.01 eV per atom on average in the coupling's effect on the formation energy. The coupling's change in the states at the Fermi level is only rough, above all near a band's edge, since its tetrahedra aren't corrected for the bands' curvature.", "The formation energy is relative to fcc Au, tetragonal In, rhombohedral Bi and rhombohedral Sb.", "No lower state came from starting with parallel or opposed spins."]}, "run_times": {"relaxation_and_ground_state": ["The learned potential PET-MAD, first guess at the structure, which DFT may not use (8 atoms): 12 s on 4 vCPUs (AMD EPYC).", "Our DFT code, r²SCAN single point, 10 runs: from 9 s (8 atoms, 200 k-points, light settings) to 34 s (16 atoms, 100 k-points, spin-polarised, light settings) on 4 vCPUs (AMD EPYC), summing to 2.9 min.", "Our DFT code, r²SCAN single point, 2 runs (16 atoms, 108 k-points, spin-polarised, light settings): 14 to 15 s each on 16 vCPUs (AMD EPYC).", "Our DFT code, r²SCAN relaxation (8 atoms, 200 k-points, 5 steps): 17 s on 4 vCPUs (AMD EPYC).", "Our DFT code, r²SCAN relaxation (8 atoms, 432 k-points, 4 steps): 9 s on 16 vCPUs (AMD EPYC).", "Our DFT code, r²SCAN single point with band energies (8 atoms, 245 k-points, bands at 105 k-points): 27 s on 4 vCPUs (AMD EPYC).", "Our DFT code, r²SCAN single point with density of states (8 atoms, 5×5×5 k-mesh, 10×10×10 k-mesh for the density of states): 19 s on 4 vCPUs (AMD EPYC).", "Our DFT code, r²SCAN+SOC single point with density of states (8 atoms, 5×5×5 k-mesh, 10×10×10 k-mesh for the density of states): 25 s on 16 vCPUs (AMD EPYC).", "Together these used 33 vCPU-minutes."]}}